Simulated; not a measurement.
{"formula": "HCl", "space_group": "Cmc2_1", "property": "band gap", "method": {"name": "HSE06, without phonons or spin–orbit coupling, but for the values that name the coupling", "program": "dft", "known_error": "In our tests on crystals of molecules or rare-gas atoms, HSE06's gap was 2 to 4.6 eV narrower than our G₀W₀'s and 3.8 narrower than one measured band gap, though 0.3 above one edge of absorption."}, "values": {"band_gap_eV": 7.27, "gap_type": "direct", "valence_top_at": "Γ", "conduction_bottom_at": "Γ", "least_direct_gap_eV": 7.27, "band_gap_with_spin_orbit_eV": 7.27}, "structure": {"cell": {"a": 5.741, "b": 4.899, "c": 5.121}, "sites": [["H", "4a", 0, 0.0632, 0], ["Cl", "4a", 0, 0.2482, 0.1835]], "relaxed_in": "r²SCAN+rVV10", "starting_structure": "a measured one from the Crystallography Open Database"}, "ground_state": {"method": "r²SCAN+rVV10", "program": "dft", "energy_above_hull_meV_per_atom": 0, "band_gap_eV": 6.35, "magnetic_order": "none"}, "notes_on_the_results": {"notes": ["Spin–orbit coupling doesn't change the gap in r²SCAN on this structure, and so is taken not to change HSE06's.", "The remaining notes are on the crystal's structure and ground state.", "Its volume ends 9% smaller than in the measured structure from which it began. The calculation leaves out thermal and zero-point expansion."]}, "run_times": {"this_property": ["HSE06 single point with band energies (4 atoms, 64 k-points, bands at 2 k-points): 6 s on 16 vCPUs (Intel Xeon).", "r²SCAN single point, 2 runs (4 atoms): 4 s (128 k-points) and 8 s (512 k-points) on 4 vCPUs (AMD EPYC).", "r²SCAN single point with band energies, 2 runs (4 atoms, 128 k-points): 5 s (bands at 4 k-points) and 9 s (bands at 172 k-points) on 4 vCPUs (AMD EPYC).", "r²SCAN+SOC single point with band energies (4 atoms, 128 k-points, with a search for the band edges over many further k-points): 13 s on 4 vCPUs (AMD EPYC).", "Together these used 4.2 vCPU-minutes.", "Of these, the runs added for a study of the band edges with spin–orbit coupling (methods run: r²SCAN, r²SCAN+SOC) used 2.6 vCPU-minutes.", "A calculation may also rest on runs that weren't added for it."]}}